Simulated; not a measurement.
{"formula": "MnCoRh6", "space_group": "P4/mmm", "property": "band gap", "method": {"name": "HSE06, without phonons or spin–orbit coupling", "program": "dft", "known_error": "In our tests HSE06 closed several narrow gaps, of up to 0.3 eV, and an optical one of 0.75 eV. A zero can also be false where the real crystal has a lower symmetry."}, "notes": ["The remaining notes are on the crystal's structure and ground state.", "r²SCAN puts the magnetic metals Cr, Fe and Co too low in energy beside many of their compounds, so one that has been made can seem unstable, most of all where that element is among its competing phases.", "r²SCAN can give a metal moments that are too large, or that the real one lacks, and can choose the wrong order."], "values": {"band_gap_eV": 0.0}, "structure": {"cell": {"a": 5.337, "c": 3.772}, "sites": [["Mn", "1a", 0, 0, 0], ["Co", "1c", 0.5, 0.5, 0], ["Rh", "2f", 0, 0.5, 0], ["Rh", "4k", 0.253, 0.253, 0.5]], "relaxed_in": "r²SCAN", "starting_structure": "a calculated one from the Alexandria database"}, "ground_state": {"method": "r²SCAN", "program": "dft", "energy_above_hull_meV_per_atom": 29, "band_gap_eV": 0.0, "magnetic_order": "antiferromagnetic"}, "run_times": {"this_property": ["HSE06 single point with band energies (16 atoms, 64 k-points, bands at 4 k-points, spin-polarised): 15 min on 16 vCPUs (AMD EPYC).", "HSE06 single point (16 atoms, 64 k-points, spin-polarised): 5.5 min on 16 vCPUs (AMD EPYC).", "Together these used 5.5 vCPU-hours."]}}